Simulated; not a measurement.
{"formula": "Ti3Co2", "space_group": "P4/mmm", "property": "magnetic ground state among collinear orders", "method": {"name": "r²SCAN", "program": "dft", "known_error": "On metals of V to Ni other than oxides and halides in our tests, it told rightly whether a magnet has a net moment or is an antiferromagnet in 82 of 96, made strong magnets' net moments 14% too large on average, and gave moments to 13 of 22 that have no magnetic order. Its competing phases and elements may have used any of our builds. Put on one zero, their energies agreed within 0.13 meV per atom in nine of ten, but about one magnetic run in fifty ended in another state."}, "notes": ["The moments are spins alone, and a site's is that within a sphere whose radius is about 0.4 of its atom's shortest bond.", "A label such as Ti1 counts that element's sites, in the structure's order.", "The polarisation is averaged over about 0.1 eV.", "Moments that are too large can reverse the polarisation's sign, as they do in iron.", "r²SCAN puts the magnetic metals Cr, Fe and Co too low in energy beside many of their compounds, so one that has been made can seem unstable, most of all where that element is among its competing phases.", "In our tests r²SCAN made most magnetic metals' net moments too large, a few by over half. A weak moment can be several times too large, and even a large one may not be real."], "caution": "Some of these results are doubtful; see the notes after them.", "values": {"magnetic_order": "ferromagnetic", "kind_of_order_is_decided_in_this_method": false, "net_moment_μB_per_formula_unit": 1.62, "magnetisation_T": 0.27, "site_moments_μB": {"Ti1": -0.29, "Ti2": -0.09, "Ti3": -0.31, "Ti4": -0.08, "Co1": 1.4, "Co2": 1.33}, "spin_polarisation_at_fermi_level_percent": 48, "list_of_orders": [{"order": "parallel spins", "energy_meV_per_magnetic_atom": 0}, {"order": "spins opposed in none of the Co1–Co2 pairs at 2.97 Å, none of the Co1–Co1 pairs at 2.99 Å and all of the Co2–Co2 pairs at 6.85 Å", "energy_meV_per_magnetic_atom": 1.3}, {"order": "spins opposed in half of the Co1–Co2 pairs at 2.97 Å, none of the Co1–Co1 pairs at 2.99 Å and all of the Co2–Co2 pairs at 6.85 Å", "energy_meV_per_magnetic_atom": 16.4}, {"order": "spins opposed in all of the Co1–Co2 pairs at 2.97 Å, none of the Co1–Co1 pairs at 2.99 Å and none of the Co2–Co2 pairs at 6.85 Å", "energy_meV_per_magnetic_atom": 36}]}, "structure": {"cell": {"a": 2.985, "c": 15.78}, "sites": [["Ti", "1a", 0, 0, 0], ["Ti", "1d", 0.5, 0.5, 0.5], ["Ti", "2g", 0, 0, 0.1894], ["Ti", "2g", 0, 0, 0.3792], ["Co", "2h", 0.5, 0.5, 0.0947], ["Co", "2h", 0.5, 0.5, 0.2829]], "relaxed_in": "r²SCAN", "starting_structure": "a calculated one from the Alexandria database"}, "ground_state": {"method": "r²SCAN", "program": "dft", "energy_above_hull_meV_per_atom": 16}, "notes_on_the_results": {"notes": ["By their coarse meshes of k-points, the list's energies can be several meV off.", "The magnetic order is undecided, since the lowest states are too close to rank with confidence. One of them has opposed spins and no net moment, and the values are for another. The opposed moments on Ti are too small to count in the order's name, and over 0.5 μB they would make it ferrimagnetic.", "This is the lowest state found from 29 collinear starts. The list's distances and energies, per Co, are from rougher runs with fewer k-points, on the structure relaxed from parallel spins. With the full k-points, and relaxed only where that promised a gain, the best other state lies 0.1 meV per Co higher. The list leaves out further states, from +17.7 up."]}}